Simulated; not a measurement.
{"formula": "Cu3O2(SeO4)", "space_group": "Cmc2_1", "property": "band gap", "method": {"name": "HSE06, without phonons or spin–orbit coupling", "program": "dft", "known_error": "In our tests HSE06 and r²SCAN disagreed on which magnets are half-metals, as on Co₂MnSi and Co₂FeSi, and we have no test of one spin's gap against measurement."}, "notes": ["HSE06 exaggerates a metal's splitting of the spins, and can make a half-metal of one that really has no such gap, or no moments.", "The calculation keeps the crystal's symmetry, so it could miss a gap that needs orbitals or charges to order, or atoms to pair.", "The remaining notes are on the crystal's structure and ground state.", "Without a U, r²SCAN can turn an insulating oxide or halide with moments into a metal.", "r²SCAN can give a metal moments that are too large, or that the real one lacks, and can choose the wrong order."], "values": {"band_gap_eV": 0.0, "gap_of_one_spin_eV": 2.28, "sizes_of_the_largest_moments_within_atomic_spheres_μB": {"Cu": 0.62}}, "structure": {"cell": {"a": 8.184, "b": 10.402, "c": 5.51}, "sites": [["Cu", "4a", 0, 0.0148, 0], ["Cu", "8b", 0.193, 0.3815, 0.118], ["Se", "4a", 0, 0.3283, 0.6507], ["O", "4a", 0, 0.2881, 0.9489], ["O", "4a", 0, 0.4887, 0.6361], ["O", "8b", 0.1507, 0.0072, 0.748], ["O", "8b", 0.1648, 0.2728, 0.5155]], "relaxed_in": "r²SCAN", "starting_structure": "a calculated one from the Alexandria database"}, "ground_state": {"method": "r²SCAN", "program": "dft", "energy_above_hull_meV_per_atom": 107, "band_gap_eV": 0.0, "magnetic_order": "ferromagnetic"}, "notes_on_the_results": {"notes": ["The valence and conduction bands overlap, by at least 0.26 eV.", "It is a half-metal in HSE06: the majority spin has a gap of 2.28 eV, with the Fermi level about 1.7 eV above the gap's lower edge.", "In r²SCAN it is a half-metal too."]}, "run_times": {"this_property": ["HSE06 single point with band energies, 2 runs (20 atoms, 64 k-points, bands at 7 k-points, spin-polarised): 2.6 to 3.5 min each on 16 vCPUs (AMD EPYC).", "PBEsol+U single point, 2 runs (20 atoms, 3×3×3 k-mesh, spin-polarised): 16 to 19 s each on 4 vCPUs (AMD EPYC).", "PBEsol+U search for the lowest filling of the orbitals (20 atoms, 3×3×3 k-mesh, spin-polarised, light settings): 33 s on 4 vCPUs (AMD EPYC).", "Together these used 1.7 vCPU-hours."]}}